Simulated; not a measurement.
{"film": "amorphous InGaZnO₄ (cooled at 270 K/ps)", "defect": "one added H", "method": "Plane-wave PAW DFT in VASP 6.6.1, with the potentials In_d, Ga_d_GW, Zn, O and H, at 450 eV, in a periodic amorphous cell of about 72 metal atoms, made self-consistent at the one k-point (¼, ¼, ¼). Each run begins with a rough one in PBEsol, which in a charged cell gives a BRMIX warning, as it starts from neutral atoms. Every run is a single point at a structure that r²SCAN relaxed in our DFT code, in a cell that a learned potential had quenched. A defect's structure is a minimum from a search about one site. It needn't be the lowest there, nor its charge the stable one. The cell has one defect for about 100 O, and a uniform background cancels any charge. Its O are matched to the perfect film's by the least movement, which also names any vacant site, and a distance from the defect is from the nearest of that site and its H. r²SCAN and LAK are meta-GGAs, and HSE06 is a screened hybrid. A shift is a core electron's binding energy, as XPS sees it, less its element's mean in the perfect cell. An initial-state shift has no hole, and is that of the depth of r²SCAN's 1s level, for the metals too. A shift with the hole comes from the cost in total energy of taking an electron from one atom's O 1s, In 3d, Ga 2p or Zn 2p shell and out of the cell, while the valence electrons relax, without spin, and the atoms and the other core electrons are held. That cost less the 1s level's depth is set against its mean over eight O, or two atoms of that metal, drawn at random from the perfect cell, and the difference is added to the initial-state shift. A defect's cell is aligned with the perfect one on the levels of the half of the atoms that lie furthest from the defect. The atoms described are any hydroxyl's O, the nearest metal to any H on metal and, where electrons are trapped, the nearby metal or pair of metals whose spheres gain most s electrons in r²SCAN. Beside an H, those must also match the metals that hold the electrons in our DFT code. If that leaves no O or no metal, the most changed one is added, which is that within 4 Å whose 1s level the defect moves most, up or down. In, Ga and Zn count as bonded to O within 2.65, 2.35 and 2.5 Å, and to H within 2.45, 2.2 and 2.25, and H to O within 1.3.", "film's_making": "The film is modelled by 8 cubic, periodic and stoichiometric cells of 168 atoms, with no surface and no hydrogen of their own. A learned potential cooled each from a melt, at 270 K/ps from 1,900 to 700 K, at no pressure. r²SCAN relaxed the cells to zero pressure, though a cube keeps a shear stress of about 1 GPa, and aged them: it put a vacancy (neutral, and +2) or a proton at each O, or a hydride beside each metal atom, relaxed, undid that and relaxed again, and kept any form that was over 0.04 eV lower with no O–O or metal–metal bond. A wider search can still find lower ones. A sputtered or ALD film isn't made so, and its structure may differ.", "known_errors": "An initial-state shift can have the wrong sign beside a defect: in our first 450 or so defects, r²SCAN's hole added 0.4 to 1.0 eV at a hydroxyl, and took 0.3 to 1.0 eV from a metal with trapped electrons, 0.2 ± 0.1 from a hydride's metal and 0.1 ± 0.2 from an O beside a vacancy. Beside a charged defect that was alone, with no free carriers, the shifts would be roughly 0.2 eV higher for each positive charge and lower for each negative one, which can be 100% of them, and that isn't added. The few drawn atoms leave the zero of the shifts with a hole unsure by about 0.04 eV, or 8% of a shift of 0.5 eV. In five defects' cells, a cutoff of 600 eV or four k-points moved r²SCAN's shifts by at most 0.01 eV, or 2% of their mean size. Between gases, such shifts were within about 5% of those of PySCF with all electrons, though each metal had only two or three gases. No larger cell was tried, and no second code has repeated a film.", "lab_check": "Against hydroxyls' measured O 1s shifts in eight crystalline hydroxides and oxyhydroxides, r²SCAN's were 14% (0.16 eV) off on average, mostly too small, which passes our bar of 25%. LAK's and HSE06's were 12% off. In amorphous InGaZnO₄, ZnGa₂O₄ and ZnAl₂O₄, seven separations of O 1s from a metal's line, less the same in that metal's own oxide, were 92% (0.23 eV) off in r²SCAN, which misses that bar, though the sources themselves scatter by 0.1 to 0.3 eV. The shifts of metal–metal bonds in GaSe and InSe had the right sign and were 33% too small, but are too few for a test. No shift at a vacancy or a hydride was checked.", "series": "XPS shifts: added H atoms in amorphous InGaZnO₄ (cooled at 270 K/ps)", "cell": {"name": "cell 5, site 145", "atoms_with_no_defect": "In24 Ga24 Zn24 O96", "side_Å": 12.91, "film's_density_g/cm³": 5.75}, "charge": "−1", "hydrogen_is": "a hydroxyl", "atoms_within_4_Å_of_the_defect_or_described_below,_by_their_numbers_in_this_cell,_xyz_in_Å": "H 168: 0.00 0.00 0.00; O 94: -0.89 -0.31 -0.30; O 127: 1.58 0.15 0.62; Zn 70: -0.72 -1.73 1.00; Ga 29: 1.55 0.89 -1.42; O 156: 0.16 2.10 -1.08; O 145: 1.26 -0.87 -1.96; Ga 42: -1.65 1.46 -1.21; In 10: -0.84 -1.22 -2.51; O 166: 0.89 -2.81 0.84; In 6: 2.62 -1.69 0.58; Ga 26: 2.12 1.12 2.09; O 93: -1.48 0.78 -2.91; O 128: 0.89 2.50 2.11; O 167: -3.25 1.01 -0.36; O 111: -1.39 -2.13 2.71; O 104: 3.17 1.73 -1.11; O 119: -2.00 -3.19 0.33; O 108: 1.51 1.44 -3.39; In 20: -0.73 1.87 3.48; Zn 71: 0.26 0.00 4.86", "about_this_form": ["Its H is bonded as at charge +1, and metals nearby trap the two further electrons. Except in Ga-rich films with no In, such forms nearly always lie over their site's form at +1 in HSE06, even with the Fermi level at the conduction edge.", "The film doesn't go back once this defect is undone, so its changes include a lasting rearrangement."], "atoms": [{"line": "O 1s of atom 94", "is": "a hydroxyl's O", "neighbours_(and_how_many_O_each_metal_has)": "Zn at 1.94 Å (4 O), Ga at 2.13 Å (5 O), In at 2.39 Å (6 O); H at 0.991 Å", "from_the_defect_Å": 0.99, "in_the_perfect_film": "Zn at 1.94 Å (4 O), Zn at 1.99 Å (4 O), In at 2.13 Å (5 O), Zn at 2.22 Å (4 O)", "moved_from_there_Å": 3.71, "initial-state_shift_in_r²SCAN_eV": 0.64, "of_which_the_change_from_the_perfect_film_eV": 0.49, "shift_with_the_hole_eV": {"r²SCAN": 1.23, "LAK": 1.36, "HSE06": 1.22}}, {"line": "In 3d of atom 20", "is": "a metal with a share of the trapped electrons", "neighbours": "O at 1.99, 2.20 and 2.21 Å; nearest metal Zn at 2.53 Å", "from_the_defect_Å": 4.02, "in_the_perfect_film": "O at 2.02, 2.13, 2.14, 2.18 and 2.31 Å; nearest metal Ga at 3.03 Å", "moved_from_there_Å": 0.67, "s_electrons_gained_in_r²SCAN": 0.16, "initial-state_shift_in_r²SCAN_eV": 0.4, "of_which_the_change_from_the_perfect_film_eV": 0.04, "shift_with_the_hole_eV": {"r²SCAN": -0.06, "LAK": -0.1, "HSE06": -0.06}}, {"line": "Zn 2p of atom 71", "is": "a metal with a share of the trapped electrons", "neighbours": "O at 1.85, 2.08 and 2.13 Å; nearest metal In at 2.53 Å", "from_the_defect_Å": 4.87, "in_the_perfect_film": "O at 1.87, 1.94, 2.01 and 2.12 Å; nearest metal In at 3.10 Å", "moved_from_there_Å": 0.2, "s_electrons_gained_in_r²SCAN": 0.06, "initial-state_shift_in_r²SCAN_eV": 1.11, "of_which_the_change_from_the_perfect_film_eV": 0.81, "shift_with_the_hole_eV": {"r²SCAN": 0.4, "LAK": 0.35, "HSE06": 0.36}}], "other_atoms_within_4_Å": {"columns": "the atom (and its neighbours), its distance from the defect in Å, its initial-state shift in r²SCAN, and the change in that from the perfect film, in eV", "rows": ["O 127 (InGa2, was InGa2Zn) 1.71 0.02 -0.65", "Zn 70 (4 O) 2.13 0.03 -0.60", "Ga 29 (5 O) 2.28 -0.05 -0.36", "O 156 (InGa2) 2.37 -0.18 -0.46", "O 145 (In2Ga) 2.49 -0.18 -0.49", "Ga 42 (5 O, was 4 O) 2.51 -0.27 -0.30", "In 10 (6 O, was 5 O) 2.91 -0.08 -0.23", "O 166 (InZn3) 3.06 -0.10 0.05", "In 6 (5 O) 3.17 -0.04 -0.10", "Ga 26 (4 O) 3.18 0.37 -0.17", "O 93 (InGaZn) 3.36 -0.65 -0.47", "O 128 (InGa2) 3.39 0.47 -0.24", "O 167 (InGaZn) 3.43 -0.31 -0.76", "O 111 (GaZn2, was GaZn3) 3.72 -0.78 -0.10", "O 104 (InGaZn) 3.78 0.03 -0.22", "O 119 (Ga3Zn, was Ga3) 3.78 0.28 0.18", "O 108 (InGa2) 3.98 -0.26 -0.19"]}, "initial-state_shifts_in_r²SCAN_of_the_cell's_95_O_other_than_a_hydroxyl's": {"mean_change_from_the_perfect_film_of_the_11_within_4_Å_eV": -0.31, "greatest_eV": {"here": 0.83, "at_the_same_sites_in_the_perfect_film": 0.98}, "number_over_+0.8_eV": {"here": 1, "at_the_same_sites_in_the_perfect_film": 1}}, "rough_addition_to_the_shifts_beside_the_defect_if_it_were_alone,_with_no_background_or_free_carriers,_as_a_point_charge_in_the_film's_calculated_static_permittivity_eV": -0.22, "mean_seconds_for_one_hole_on_16_vCPUs,_with_the_last_two_starting_from_r²SCAN's_orbitals": {"the start in PBEsol": 291, "r²SCAN": 535, "LAK": 571, "HSE06": 2737}, "run_times": ["r²SCAN ground state, with core levels and field gradients, in VASP, 2 runs (168 to 169 atoms): 610 to 611 s each on 16 vCPUs (Intel Xeon).", "single points with a core hole in r²SCAN, then LAK, then HSE06, in VASP, 3 runs (169 atoms): 3,248 to 5,278 s each on 16 vCPUs (AMD EPYC, Intel Xeon).", "LAK ground state, with core levels and field gradients, in VASP (169 atoms): 916 s on 16 vCPUs (Intel Xeon).", "HSE06 ground state, with core levels and field gradients, in VASP (169 atoms): 2,814 s on 16 vCPUs (Intel Xeon)."]}